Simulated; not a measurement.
{"formula": "Ag2AuAsS4", "space_group": "I-4", "property": "Seebeck coefficient against doping and temperature", "of": {"carriers": "electrons"}, "method": {"name": "Boltzmann equation at a constant relaxation time, on r²SCAN's bands with spin–orbit coupling", "program": "The DFT code and BoltzTraP2 26.3.1", "known_error": "In our tests on 18 doped crystals with gaps under 1 eV in r²SCAN, it missed 76 measured coefficients by 24 μV/K in the median, and nine in ten by under 100."}, "notes": ["BoltzTraP2 interpolated the bands from 285 k-points that symmetry leaves distinct, and misses further points near the edges by about 4 meV.", "The undoped values hang on the gap, and the coefficient above all on the assumption that electrons and holes have the same relaxation time.", "Each mass is that of one parabolic band with as many electrons and the same conductivity or Seebeck coefficient. Those are of the electrons alone, and count the undoped crystal's own among them.", "The values without an axis are for grains of all orientations side by side.", "While one sign of carrier conducts, the coefficient depends on how the relaxation time changes with energy, and not on its length. The second set of values has scattering in proportion to the density of states, which in doped crystals missed measurements by more, nearly always falling short, and sometimes had the wrong sign.", "Doping only moves the Fermi level in the static crystal's bands, which is crude at 10²¹ per cm³. Phonon drag and polarons are left out, and whether the crystal can be so doped or so heated isn't calculated.", "The remaining notes are on the crystal's structure and ground state.", "The ground state's two gaps alone don't show whether spin–orbit coupling has inverted the bands.", "r²SCAN puts Cu's and Ag's filled d levels too high, so such a compound's gap is typically 0.6 to 1.1 eV too narrow, and can close."], "caution": "Some of these results are doubtful; see the notes after them.", "structure": {"cell": {"a": 5.722, "c": 11.01}, "sites": [["Ag", "2a", 0, 0, 0], ["Ag", "2c", 0, 0.5, 0.25], ["Au", "2b", 0, 0, 0.5], ["As", "2d", 0, 0.5, 0.75], ["S", "8g", 0.2195, 0.2724, 0.6335]], "relaxed_in": "r²SCAN", "starting_structure": "a calculated one from the Alexandria database"}, "values": {"net_doping_per_cm3": [1e+18, 1e+19, 1e+20, 1e+21], "seebeck_coefficient_microvolt_per_K": {"300 K": [-181, -67, -26, null], "600 K": [-131, -123, -57, null], "900 K": [-89, -110, -95, null]}, "seebeck_coefficient_with_scattering_by_density_of_states_microvolt_per_K": {"300 K": [-120, -15, 6, null], "600 K": [-114, -49, 12, null], "900 K": [-76, -59, 8, null]}, "seebeck_coefficient_by_axis_microvolt_per_K": {"a": {"300 K": [-180, -65, -25, null], "600 K": [-129, -119, -55, null], "900 K": [-86, -107, -95, null]}, "c": {"300 K": [-185, -71, -29, null], "600 K": [-136, -130, -60, null], "900 K": [-97, -118, -95, null]}}, "conductivity_over_relaxation_time_1e18_per_ohm_m_s": {"300 K": [0.28, 1.9, 9.2, null], "600 K": [0.71, 1.8, 8.8, null], "900 K": [2.0, 2.5, 7.8, null]}, "conductivity_over_relaxation_time_by_axis_1e18_per_ohm_m_s": {"a": {"300 K": [0.31, 2.1, 9.3, null], "600 K": [0.77, 1.9, 8.9, null], "900 K": [2.1, 2.6, 8.0, null]}, "c": {"300 K": [0.22, 1.6, 9.0, null], "600 K": [0.59, 1.5, 8.5, null], "900 K": [1.8, 2.2, 7.4, null]}}, "undoped_seebeck_coefficient_microvolt_per_K": {"300 K": -247, "600 K": -118, "900 K": -86}, "undoped_seebeck_coefficient_with_scattering_by_density_of_states_microvolt_per_K": {"300 K": -298, "600 K": -125, "900 K": -78}, "undoped_seebeck_coefficient_by_axis_microvolt_per_K": {"a": {"300 K": -248, "600 K": -117, "900 K": -83}, "c": {"300 K": -243, "600 K": -122, "900 K": -94}}, "undoped_conductivity_over_relaxation_time_1e18_per_ohm_m_s": {"300 K": 0.033, "600 K": 0.64, "900 K": 2.0}, "undoped_conductivity_over_relaxation_time_by_axis_1e18_per_ohm_m_s": {"a": {"300 K": 0.037, "600 K": 0.69, "900 K": 2.1}, "c": {"300 K": 0.026, "600 K": 0.53, "900 K": 1.7}}, "undoped_carriers_of_each_sign_per_cm3": {"300 K": 1e+17, "600 K": 2.8e+18, "900 K": 1.3e+19}, "fermi_level_above_the_conduction_band_bottom_eV": {"300 K": [0.02, 0.15, 0.44, null], "600 K": [0.04, 0.13, 0.42, null], "900 K": [0.11, 0.14, 0.37, null]}, "conductivity_mass_in_electron_masses": {"300 K": [0.1, 0.15, 0.31, null], "600 K": [0.14, 0.17, 0.32, null], "900 K": [0.2, 0.22, 0.36, null]}, "seebeck_mass_in_electron_masses": {"300 K": [0.083, 0.11, 0.19, null], "600 K": [0.1, 0.12, 0.21, null], "900 K": [0.14, 0.15, 0.25, null]}, "highest_power_factor_over_relaxation_time_1e10_W_per_m_K2_s": {"300 K": 0.97, "600 K": 3.4, "900 K": 10}, "doping_at_that_power_factor_per_cm3": {"300 K": 2e+18, "600 K": 2e+20, "900 K": 2e+20}, "seebeck_coefficient_at_that_power_factor_microvolt_per_K": {"300 K": -130, "600 K": -55, "900 K": -91}, "with_a_coefficient_of_at_least_100_microvolt_per_K": {"highest_power_factor_over_relaxation_time_1e10_W_per_m_K2_s": {"600 K": 2.8, "900 K": 6.4}, "doping_at_that_power_factor_per_cm3": {"600 K": 2e+19, "900 K": 7e+19}, "seebeck_coefficient_at_that_power_factor_microvolt_per_K": {"600 K": -100, "900 K": -101}}, "gap_of_these_bands_eV": 0.17}, "ground_state": {"method": "r²SCAN", "program": "dft", "energy_above_hull_meV_per_atom": 93, "magnetic_order": "none"}, "notes_on_the_results": {"notes": ["The undoped crystal's own electrons and holes change the coefficient by 10 μV/K or more up to 10¹⁸ per cm³ at 600 K and up to 10¹⁹ at 900 K, and the second set's often at heavier doping and lower temperature too. Those values hang on the gap, and on giving electrons and holes the same relaxation time. r²SCAN usually makes a gap too narrow. HSE06 gives these bands a gap of 0.83 eV.", "The bands have a gap of 0.17 eV, against a gap of 0.26 eV without spin–orbit coupling.", "Within 0.3 eV of their bottom, the conduction bands have minima at Γ (one valley).", "A null Seebeck coefficient at one doping is where the Fermi level would lie over 0.5 eV beyond the gap, which wasn't calculated.", "The highest power factor is sought among the dopings of 10¹⁷ to 10²¹ per cm³ that give the coefficient the carriers' own sign, and leave the Fermi level within 0.5 eV of the gap. At 600 and 900 K it is still rising at one of those limits. At 600 and 900 K its coefficient is under 100 μV/K in size, so the carriers' own conduction of heat would leave a poor thermoelectric."]}, "run_times": {"this_property": ["r²SCAN+SOC single point with band energies, 4 runs (8 atoms, 5×5×5 k-mesh): from 16 s (bands at 34 k-points) to 57 s (bands at 135 k-points) on 16 vCPUs (Intel Xeon), summing to 2.2 min.", "BoltzTraP2, band interpolation and Boltzmann transport (8 atoms, 10 bands, 285 irreducible k-points): 11 s on 4 vCPUs (Intel Xeon).", "BoltzTraP2, band interpolation and search for valleys (8 atoms, 10 bands, 285 irreducible k-points): 11 s on 4 vCPUs (Intel Xeon).", "Together these used 36 vCPU-minutes."]}}